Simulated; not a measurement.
{"formula": "Zr5VAu2", "space_group": "P-4m2", "property": "electric field gradients and quadrupole couplings", "method": {"name": "r²SCAN", "program": "dft", "known_error": "These runs use the DFT code's usual PAW data, as the ground state did."}, "notes": ["The gradients are for atoms at rest. Vzz is the tensor's principal value of largest size. A coupling is the size of eQVzz/h, for the isotope's tabulated quadrupole moment Q (Stone, IAEA, INDC(NDS)-0833, 2021). A site's number counts its element's sites in the structure's order.", "Spin–orbit coupling is left out, which can move the gradients at and beside Au. In our tests it moved some heavy elements' by next to nothing, and Bi's in Bi₂Se₃ by over half.", "The remaining notes are on the crystal's structure and ground state.", "r²SCAN can give a metal moments that are too large, or that the real one lacks, and can choose the wrong order."], "caution": "Some of these results are doubtful; see the notes after them.", "structure": {"cell": {"a": 5.414, "c": 5.457}, "sites": [["Zr", "1a", 0, 0, 0], ["Zr", "4k", 0.2468, 0.5, 0.2609], ["V", "1d", 0, 0, 0.5], ["Au", "2g", 0, 0.5, 0.7598]], "relaxed_in": "r²SCAN", "starting_structure": "a calculated one from the Open Quantum Materials Database"}, "values": {"sites": {"Zr1": {"Vzz_1e21_V_per_m2": 6.34, "asymmetry": 0.01, "isotope": "91Zr", "quadrupole_coupling_size_MHz": 27.0, "highest_NQR_line_MHz": 8.09}, "Zr2": {"Vzz_1e21_V_per_m2": 13.3, "asymmetry": 0.01, "isotope": "91Zr", "quadrupole_coupling_size_MHz": 56.8, "highest_NQR_line_MHz": 17.0}, "V": {"Vzz_1e21_V_per_m2": 2.68, "asymmetry": 0.02, "isotope": "51V", "quadrupole_coupling_size_MHz": 3.37, "highest_NQR_line_MHz": 0.723}, "Au": {"Vzz_1e21_V_per_m2": 2.13, "asymmetry": 0.28, "isotope": "197Au", "quadrupole_coupling_size_MHz": 28.2, "highest_NQR_line_MHz": 14.3}}}, "ground_state": {"method": "r²SCAN", "program": "dft", "energy_above_hull_meV_per_atom": 31, "magnetic_order": "antiferromagnetic"}, "notes_on_the_results": {"notes": ["By Löwdin's projections in the DFT code, Au's d orbitals hold 9.46 electrons, and dxy + dx²−y² − (dxz + dyz)/2 − dz² is −0.01, with z along the axis of Vzz. These counts move charge from anions to cations, so they compare only between sites with like neighbours, and to about 0.03 electron. A positive imbalance makes Vzz more positive, but uneven p orbitals, which aren't counted, often outweigh it.", "The gradient at Au is less sure than the known error says. Those of linear gold(I) were 11 to 38% too small, and those of square-planar gold(III) up to 1.9 mm/s off, most of all where the measured one is near zero.", "At Zr1, Zr2 and V, a coarser mesh of k-points may change the gradient by up to a quarter, or by 0.04 × 10²¹ V/m² where it is small.", "The gradients are those of the magnetic state, whose order, uneven filling of the orbitals or slight distortion can give a site a gradient or an asymmetry that the structure's symmetry forbids. Where it makes a site's atoms differ, the largest is given. Vzz runs from −1.95 to +2.13 at Au and from +12.9 to +13.3 at Zr2. An NQR line leaves out the hyperfine field of that order, which would split it."]}, "run_times": {"this_property": ["r²SCAN single point with electric field gradients (16 atoms, 600 k-points, spin-polarised): 4.8 min on 16 vCPUs (Intel Xeon).", "r²SCAN single point with electric field gradients on a coarser k-mesh as a check (16 atoms, 300 k-points, spin-polarised): 4.3 min on 16 vCPUs (Intel Xeon).", "r²SCAN single point (16 atoms, 300 k-points, spin-polarised): 2.8 min on 16 vCPUs (AMD EPYC).", "Together these used 3.2 vCPU-hours."]}}